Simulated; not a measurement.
{"formula": "NaErSe2", "space_group": "R-3m", "property": "band gap under pressure", "method": {"name": "r²SCAN, from cells of slightly less and more volume with the shape and atoms relaxed, at 0 K", "program": "our DFT code", "known_error": "In our tests of r²SCAN on nine mostly stiff crystals without moments, the gap's dE/d ln V was on average 1.0 eV from the measured one and its dE/dP 7 meV per GPa, though a soft crystal's error per GPa can be many times that; none of those tests used our PAW files with 4f in the core."}, "notes": ["With 4f held in the core, the band edges are those of the other electrons, and the real crystal may have a 4f level between them.", "The remaining notes are on the crystal's structure and ground state.", "Er is calculated as trivalent, with its 4f electrons held in the core, so their moment and levels are left out. Its PAW file is pslibrary's, regenerated with an added f projector that was set by agreement with VASP.", "The gap in r²SCAN is usually too narrow, but the 4f levels that are left out, above all Pr's and Tb's, can really lie inside a wide gap, and make the real one narrower still."], "structure": {"cell": {"a": 4.087, "c": 20.746}, "sites": [["Na", "3a", 0, 0, 0], ["Er", "3b", 0, 0, 0.5], ["Se", "6c", 0, 0, 0.2429]], "relaxed_in": "r²SCAN", "starting_structure": "a calculated one from the Materials Project"}, "values": {"gap_slope_with_pressure_meV_per_GPa": -54.2, "gap_slope_with_log_volume_eV": 2.31, "least_direct_gap_slope_with_log_volume_eV": 1.36, "hydrostatic_bulk_modulus_GPa": 42.7}, "ground_state": {"method": "r²SCAN", "program": "our DFT code", "energy_above_hull_meV_per_atom": 0, "band_gap_eV": 2.3, "magnetic_order_without_4f_moments": "none"}, "notes_on_the_results": {"notes": ["With 2% less and more volume (steps of 0.02 in ln V), and the shape and atoms relaxed, the pressure changes by +0.89 and −0.82 GPa, which is a bulk modulus of 42.7 GPa. Each 1% of volume changes a by 0.26% and c by 0.49%.", "The r²SCAN gap changes by −47 meV when squeezed and by +45 meV when stretched, so dE/d ln V is 2.31 eV and dE/dP is −54.2 meV per GPa.", "The least direct gap changes by −28 meV when squeezed and by +27 meV when stretched, so its dE/d ln V is 1.36 eV and its dE/dP is −32.0 meV per GPa."]}, "run_times": {"this_property": ["Our DFT code, r²SCAN relaxation in a fixed cell, 5 runs (4 atoms, 400 k-points): from 10 s (1 step) to 18 s (2 steps) on 4 vCPUs (AMD EPYC), summing to 69 s.", "Our DFT code, r²SCAN single point with band energies, 3 runs (4 atoms, 108 k-points, bands at 39 k-points): 8 to 9 s each on 4 vCPUs (AMD EPYC), summing to 26 s.", "Together these used 6.3 vCPU-minutes."]}}